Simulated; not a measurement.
{"formula": "Sr2BiFeO6", "space_group": "I4/m", "property": "refractive index and optical absorption", "method": {"name": "r²SCAN+U by independent particles, moved to HSE06's gap, without excitons, local fields, phonons or spin–orbit coupling", "program": "dft", "known_error": "We have no test on magnets, and in our tests on 54 other crystals with direct gaps over 1.2 eV, it missed the refractive index measured below the gap by 3% on average."}, "notes": ["In a magnet one shift for all transitions is crude, and those within an ion's own shell, which colour many such crystals, are missing. If p, d or f levels of Bi form a band edge, spin–orbit coupling mixes them, which can brighten a weak or forbidden transition, though not one that parity forbids.", "The onsets share the error of HSE06's gap. In our tests on 44 magnetic insulators of 3d metals, HSE06 missed the measured gap, mostly an edge of absorption, by 0.7 eV on average, and was usually too wide.", "The remaining notes are on the crystal's structure and ground state.", "In our tests on oxides, the gap in r²SCAN with a U missed measured ones by 0.5 eV on average, and was about as often too wide as too narrow.", "r²SCAN+U can choose the wrong magnetic order, or give one to a crystal that really has none."], "caution": "Some of these results are doubtful; see the notes after them.", "values": {"refractive_index_at_long_wavelengths": 2.29, "electronic_permittivity": 5.22, "refractive_index_at_589_nm": 2.5, "refractive_index_at_589_nm_by_polarisation": {"across c": 2.46, "along c": 2.57}, "birefringence_at_long_wavelengths": 0.063, "birefringence_at_589_nm": 0.104, "abbe_number": null, "onset_of_direct_absorption_at_1_per_μm_eV": 2.56, "onset_above_band_gap_eV": 0.73, "onset_of_direct_absorption_at_10_per_μm_eV": 3.02, "direct_absorption_at_589_nm_per_μm": 0.17, "efficiency_of_an_ideal_solar_cell_0.5_μm_thick_by_direct_absorption_percent": 10.9}, "structure": {"cell": {"a": 5.676, "c": 8.215}, "sites": [["Sr", "4d", 0, 0.5, 0.25], ["Bi", "2a", 0, 0, 0], ["Fe", "2b", 0, 0, 0.5], ["O", "4e", 0, 0, 0.255], ["O", "8h", 0.2039, 0.3076, 0]], "relaxed_in": "r²SCAN+U (U = 2.5 eV on Fe)", "starting_structure": "a calculated one from the Alexandria database"}, "ground_state": {"method": "r²SCAN+U", "program": "dft", "energy_above_hull_meV_per_atom": 6, "magnetic_order": "antiferromagnetic"}, "notes_on_the_results": {"notes": ["Every transition is moved up by 0.72 eV, which makes the least direct gap 1.83 eV, as in HSE06. That is also its band gap.", "The transition across r²SCAN+U's least direct gap is forbidden or nearly so: its Kane energy 2|p|²/m is under 0.01 eV. The first transition at that point whose mean Kane energy is 1 eV or more lies 1.19 eV higher.", "Direct absorption that is under 1 per μm, but can still matter in a thick piece, begins at the least direct gap of 1.83 eV.", "The polarisations' onsets lie close together: their spread, from where one reaches 1 per μm to where all do, is 0.04 eV.", "Up to 9 eV, the mean ε₂, smoothed by 0.1 eV, has a peak of 5.7 at 4.0 eV.", "Light of 589 nm lies above the direct gap, so the index there is the real part of a complex one, which we haven't tested and which can change fast with the wavelength. The mean index rises by 0.2857 from 656 to 486 nm, for an Abbe number of 5.3, which doesn't count, since the crystal absorbs at or near those wavelengths.", "Sunlight (AM1.5G) offers 18.8 mA/cm² above the band gap of 1.83 eV, of which a film 500 nm thick on a mirror, with no reflection at its front, absorbs 7.9. With only the radiative loss of a perfect absorber with that gap, a film's efficiency would be 10.9%.", "The remaining notes are on the crystal's structure and ground state.", "The crystal lies 6 meV per atom above another structure of this formula, one from Alexandria in space group P2_1/c.", "In rougher runs, whose k-points may differ, another magnetic order lies only 2.7 meV per Fe above the one that is given, and has a gap in r²SCAN+U that is about 0.4 eV wider."]}, "run_times": {"this_property": ["HSE06 single point (20 atoms, 32 k-points, spin-polarised): 28 s on 16 vCPUs (AMD EPYC).", "r²SCAN+U single point with independent-particle optics, 2 runs (20 atoms, 150 k-points, spin-polarised): 35 s (1 k-point for the optics, 56 empty bands) and 7.3 min (88 empty bands, k·p interpolation between the k-points) on 16 vCPUs (AMD EPYC).", "Together these used 2.2 vCPU-hours."]}}